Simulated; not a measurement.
{"formula": "Ag5Ga2Sn", "space_group": "Immm", "property": "electric field gradients and quadrupole couplings", "method": {"name": "r²SCAN", "program": "dft", "known_error": "In our tests on 74 crystals, 83 quadrupole couplings of various elements lay typically 10% from the measured ones, and within 25% four times in five, though small ones can be far off."}, "notes": ["The gradients are for atoms at rest. Vzz is the tensor's principal value of largest size. A coupling is the size of eQVzz/h, for the isotope's tabulated quadrupole moment Q (Stone, IAEA, INDC(NDS)-0833, 2021). A site's number counts its element's sites in the structure's order.", "Spin–orbit coupling is left out, which can move the gradients at and beside Sn. In our tests it moved some heavy elements' by next to nothing, and Bi's in Bi₂Se₃ by over half.", "The remaining notes are on the crystal's structure and ground state.", "r²SCAN puts grey tin, the reference for Sn, about 0.1 eV per atom too far below white tin, the metal (against the real difference in Mehl et al., arXiv:2010.07168). So a metal's formation energy can be about 0.1 eV too high for each Sn atom, as our fit to measured intermetallics also finds, with a wide scatter. That changes its energy above the hull only where elemental Sn is a competing phase."], "caution": "Some of these results are doubtful; see the notes after them.", "values": {"sites": {"Ag1": {"Vzz_1e21_V_per_m2": 2.9, "asymmetry": 0.63}, "Ag2": {"Vzz_1e21_V_per_m2": -3.33, "asymmetry": 0.59}, "Ga": {"Vzz_1e21_V_per_m2": 5.08, "asymmetry": 0.97, "isotope": "69Ga", "quadrupole_coupling_size_MHz": 21.0, "highest_NQR_line_MHz": 12.0}, "Sn": {"Vzz_1e21_V_per_m2": 1.1, "asymmetry": 0.6}}}, "structure": {"cell": {"a": 3.049, "b": 8.872, "c": 10.833}, "sites": [["Ag", "2a", 0, 0, 0], ["Ag", "8l", 0, 0.271, 0.3651], ["Ga", "4i", 0, 0, 0.2469], ["Sn", "2d", 0.5, 0, 0.5]], "relaxed_in": "r²SCAN", "starting_structure": "a calculated one from the Alexandria database"}, "ground_state": {"method": "r²SCAN", "program": "dft", "energy_above_hull_meV_per_atom": 82, "magnetic_order": "none"}, "notes_on_the_results": {"notes": ["By Löwdin's projections, Ga's p orbital along the axis of Vzz holds 0.68 electrons, and the two across it 0.87 each on average. These counts move charge from anions to cations, so they compare only between sites with like neighbours, and to about 0.03 electron. In our tests an imbalance of under 0.2 electron followed the gradient poorly.", "At Ag1, Ag2 and Sn, a coarser mesh of k-points may change the gradient by up to a quarter, or by 0.04 × 10²¹ V/m² where it is small.", "Where the asymmetry is near 1, Vzz's sign and axis say little."]}, "run_times": {"this_property": ["r²SCAN single point with electric field gradients, 2 runs (8 atoms): 14 s (1,500 k-points) and 29 s (3,000 k-points) on 16 vCPUs (AMD EPYC).", "r²SCAN single point (8 atoms, 576 k-points): 43 s on 4 vCPUs (Intel Xeon).", "Together these used 14 vCPU-minutes."]}}